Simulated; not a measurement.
{"formula": "Mg2TeSe", "space_group": "I-42d", "property": "point defect", "of": {"defect": "F on Te's site"}, "method": {"name": "r²SCAN+rVV10 supercell at one k-point, searched from several starting structures in PBEsol, corrected for its size, and set against HSE06's band edges", "program": "VASP 6.6.1, with our DFT code for the band edges and the permittivity, and pydefect 0.10.1 for the correction", "known_error": "Twenty donors' levels were 0.15 eV from measured ones on average, but the seven deeper than 0.1 eV were 0.4 off and the worst 1.4; formation energies were 0.5 eV off for Schottky and Frenkel pairs, nearly all in halides, and a like calculation of neutral oxygen vacancies was 0.8 eV off."}, "notes": ["Charges from +1 to −3 were calculated, in a supercell of 48 atoms whose images lie 11.6 Å apart. There, at one mean-value k-point, away from Γ, VASP relaxed 19 defect structures with PBEsol, and then, with r²SCAN+rVV10, the best at each charge that the defect held. A relaxation stops, often at its first step in the second functional, once it is predicted to gain under 4 meV more in the first or 8 meV in the second, and that gain is counted. One that runs out of steps may have up to 50 meV left. The size correction (after Kumagai and Oba) uses a static permittivity of 7.0 to 7.1 by axis.", "The remaining notes are on the crystal's structure and ground state.", "The gap in r²SCAN+rVV10 is typically 20 to 30% too narrow, by our tests.", "With spin–orbit coupling a gap in r²SCAN+rVV10 is usually too narrow, so it needn't be nearer the real one than the gap without."], "caution": "Some of these results are doubtful; see the notes after them.", "values": {"host_band_gap_eV": 3.27, "stable_charges": [1, 0, -1], "transition_levels": [{"charges": "+1/0", "above_valence_band_eV": 2.46, "below_conduction_band_eV": 0.81}, {"charges": "0/-1", "above_valence_band_eV": 2.62, "below_conduction_band_eV": 0.65}], "formation_energy_with_fermi_level_at_valence_band_top_eV": {"+1": -0.29, "0": 2.17, "-1": 4.79, "-2": 8.5}, "formation_energy_with_fermi_level_in_mid_gap_eV": 1.34, "growth_for_these_energies": {"favours_the_defect": "most", "chemical_potentials_from_elements_at_0_K_eV": {"F": -5.81, "Te": -2.06}, "in_equilibrium_with": ["the phases into which the crystal would decompose, in its place", "elemental Mg", "solid MgTe from the Materials Project", "solid MgF₂ from the Materials Project"]}, "unpaired_electrons": {"+1": 0, "0": 1, "-1": 0}, "capture_of_a_carrier": {"charge_before": 0, "captures": "hole", "zero_phonon_line_eV": 2.46, "relaxation_energy_eV": 1.13, "mean_phonon_energy_meV": 23, "huang_rhys_factor": 49.6, "classical_barrier_to_nonradiative_capture_eV": 0.39, "emission_peak_if_radiative_eV": 1.33, "emission_width_at_300_K_eV": 0.59}}, "structure": {"cell": {"a": 6.189, "c": 12.314}, "sites": [["Mg", "8d", 0.2773, 0.25, 0.125], ["Te", "4a", 0, 0, 0], ["Se", "4b", 0, 0, 0.5]], "relaxed_in": "r²SCAN+rVV10", "starting_structure": "a calculated one from the Alexandria database"}, "ground_state": {"method": "r²SCAN+rVV10", "program": "our DFT code", "energy_above_hull_meV_per_atom": 22, "magnetic_order": "none"}, "notes_on_the_results": {"notes": ["Aligned by the mean electrostatic potential, HSE06's valence-band top lies 0.29 eV below r²SCAN+rVV10's, and its conduction-band bottom 0.01 eV below r²SCAN+rVV10's, whose gap is 2.98 eV with the supercell's settings. These values leave out spin–orbit coupling, which narrows the ground state's gap by 0.17 eV. Unless it is said below, a deep level stays put while those edges move, so its depth changes by that edge's shift.", "At a charge of +1, it has 2 Mg at 1.94 Å, where Te had 4 Mg at 2.78 Å (of which 2 Mg are now 4.10 to 4.13 Å away), and lies 1.0 Å off the site. At a charge of 0, with one unpaired electron and 56% of the atoms' spin on two Mg, one Te and one F, it has 2 Mg at 1.93 Å, where Te had 4 Mg at 2.78 Å (of which 2 Mg are now 3.47 to 3.53 Å away), and lies 1.2 Å off the site. At a charge of −1, it has 2 Mg at 1.90 Å, where Te had 4 Mg at 2.78 Å (of which 2 Mg are now 3.49 to 3.55 Å away), and lies 1.6 Å off the site.", "These energies put the crystal 22 meV per atom above its competing phases of other formulas, which is within the functional's error, so it is taken as level with them, which narrows the chemical potentials' range or fixes them.", "At a charge of 0 the defect can capture a hole from the valence-band top, which frees 2.46 eV. The atoms then move, by 7.5 amu^½ Å in mass-weighted distance, and give 1.13 eV to phonons, so the emission peaks at 1.33 eV. Of that relaxation, 0.15 eV is the correction for the cell's size, mostly for the ions' polarisation beyond it. The motion and its forces are only those within the cell. By the forces that set off that motion, the phonons' mean energy is 23 meV, and so the Huang–Rhys factor is 50. That makes the band 0.38 eV wide at half its height in the cold, and 0.59 eV at 300 K. The two states' parabolas cross 0.39 eV up, which is the classical barrier to capture without light. Any error in HSE06's gap passes into these energies. Stiff modes rule the phonons' mean energy, so the Huang–Rhys factor is a lower bound. In our tests in GaN, this method's emission peaks were 0.15 to 0.9 eV too low.", "With the Fermi level at the valence-band top, the formation energy is 13.06 eV at a charge of −3. By these runs that charge is never stable, and in a larger cell the defect may not keep it.", "F₂ is taken as no richer than at 1000 K and 1 bar, and all else is at 0 K. With the Fermi level less than 0.29 eV above the valence-band top its energy is below zero, so it would form until it had pushed the Fermi level back.", "The charge 0 is stable by only 0.08 eV, which is within this method's error, so it may not be stable at all. Only the nearest neighbours are listed, so longer bonds may be left out. HSE06 often makes so wide a gap too narrow, by a few tenths of an eV or, in the widest, by over 2 eV, so levels may lie further from one edge or both than is given, and one just inside the true gap may be missed. The edges' error also passes into the formation energies of charged states, and of those with a shallow or localised carrier.", "The remaining notes are on the crystal's structure and ground state.", "An estimate puts this formula's other structure higher. It rests on a stored DFT result in our DFT code's r²SCAN, shifted by a fit to the scale of our DFT code's r²SCAN+rVV10. Only the shift depends on a structure that a learned potential relaxed."]}, "run_times": {"this_property": ["Our DFT code, r²SCAN single point, 2 runs (8 atoms): 7 s (36 k-points) and 9 s (144 k-points) on 4 vCPUs (AMD EPYC).", "Our DFT code, r²SCAN single point with band energies, 3 runs (8 atoms): from 10 s (36 k-points, bands at 9 k-points) to 12 s (36 k-points, bands at 49 k-points) on 4 vCPUs (AMD EPYC), summing to 33 s.", "Our DFT code, HSE06 single point with band energies (8 atoms, 3×3×3 k-mesh, bands at 2 k-points): 22 s on 16 vCPUs (AMD EPYC).", "Our DFT code, r²SCAN DFPT Γ-point phonons, permittivity and Born charges with their ground state (8 atoms, 36 k-points, further k-points of its own for the field's response): 87 s on 4 vCPUs (AMD EPYC).", "pydefect, finite-size charge corrections, 21 runs: 2 to 3 s each on 4 vCPUs (AMD EPYC), summing to 52 s.", "Its runs, timed or not, include those on the perfect crystal, and any on an element, but not those behind its hull of competing phases."]}}